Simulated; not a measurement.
{"formula": "Ca4Bi2O", "space_group": "I4/mmm", "property": "lattice thermal conductivity", "of": {"temperature_K": 300}, "method": {"name": "the phonons' Boltzmann equation with three-phonon, four-phonon and isotope scattering, and wave-like tunnelling between branches, on forces from r²SCAN+rVV10", "program": "The DFT code, phono3py 4.13 and FourPhonon 1.3, with our own scripts for the force constants", "known_error": "In our tests near 300 K, some in PBEsol, crystals that were too anharmonic for this method or had imaginary modes came out at 0.3 to 4 times the measured value."}, "notes": ["The crystal is taken as perfectly ordered, and any mixing of its elements on one kind of site, as in a solid solution, would usually lower the conductivity, and greatly if their masses differ widely.", "An element's sites are numbered in the order in which the structure lists them.", "Wavevectors q are in the reciprocal axes of the conventional cell.", "The vibrations are calculated without spin–orbit coupling, which can shift them with such heavy atoms.", "The remaining notes are on the crystal's structure and ground state.", "Without spin–orbit coupling, the gap in r²SCAN+rVV10 of a compound of Pb, Bi or Po can be far wider than the real one, as it is in PbTe and Bi₂Te₃.", "With spin–orbit coupling a gap in r²SCAN+rVV10 is usually too narrow, so it needn't be nearer the real one than the gap without."], "caution": "Some of these results are doubtful; see the notes after them.", "structure": {"cell": {"a": 4.714, "c": 16.432}, "sites": [["Ca", "4c", 0, 0.5, 0], ["Ca", "4e", 0, 0, 0.1632], ["Bi", "4e", 0, 0, 0.3594], ["O", "2a", 0, 0, 0]], "relaxed_in": "r²SCAN+rVV10", "starting_structure": "a calculated one from the Open Quantum Materials Database"}, "values": {"conductivity_W_per_m_K": null}, "ground_state": {"method": "r²SCAN+rVV10", "program": "dft", "energy_above_hull_meV_per_atom": 0, "magnetic_order": "none"}, "notes_on_the_results": {"notes": ["The conductivity isn't settled, since at 300 K the calculated widths of its phonons are on average 31.4% of their frequencies, counting none as over 100%, and we trust this perturbation theory only up to 8%. Without four-phonon scattering, whose calculated rates are unsure once they are so high, the mean width would be 14.3%. The fitted force constants give no imaginary phonon.", "The solution itself came to 1.09 W/(m K), as a mean over directions. That and the figures below may be far off, and count as no values. In our tests, crystals that were too anharmonic mostly came out at 0.4 to 0.9 times their measured conductivities, but CuI at 4 times. The force constants were fitted to the forces in 98 randomly displaced supercells, with Born charges found by perturbation theory with r²SCAN.", "By direction, the solution came to 1.27 W/(m K) in the plane of a and b, and 0.73 along c.", "The heat capacity is 1.49 MJ/(m³ K). In displacements as large as classical thermal motion's, the cubic forces are 15% of the harmonic ones. The strongest bonds set that figure, which says little of a loosely held atom. Over all the modes, most of which carry little heat, the phonons' widths are on average 31.4% of their frequencies, and would be 14.3% without four-phonon scattering. Four-phonon collisions make 26% of the scattering of those that carry the heat.", "Half of the heat is carried by phonons below 34 cm⁻¹, and nine tenths below 276, in a spectrum that reaches 409. Half is carried by free paths of over 22 nm, in modes that hold 0.33% of the heat capacity. Half is carried by phonons that are faster than 2.1 km/s, and half by those that live longer than 8.6 ps. These medians follow whichever modes still carry the heat, so more scattering can raise them.", "By frequency, in steps of 50 cm⁻¹ from zero, the shares of the heat are 53, 14, 3, 8, 9, 7 and 3%, with 3% above 350. By branch, counted from the lowest at each wavevector, the first 6 carry 16, 38, 6, 4, 3 and 0%, and the other 15 together 32%.", "These are the 8 modes with the largest shares of the heat on this mesh of 2,250 wavevectors, each with its number of equivalent wavevectors, its frequency, speed and lifetime, and their joint share: branch 1 at q = (0, 0, 1/5), ×2, 9 cm⁻¹, 2.1 km/s, 460 ps, 7.6%; branch 2 at q = (0, 0, 1/5), ×2, 9 cm⁻¹, 2.1 km/s, 460 ps, 7.6%; branch 2 at q = (1/15, 1/15, 1/5), ×8, 20 cm⁻¹, 2.4 km/s, 76 ps, 5.4%; branch 2 at q = (1/15, 0, 1/5), ×8, 16 cm⁻¹, 2.6 km/s, 49 ps, 4.4%; branch 2 at q = (1/15, 1/15, 0), ×4, 18 cm⁻¹, 2.5 km/s, 85 ps, 3.7%; branch 2 at q = (1/15, 0, 0), ×4, 14 cm⁻¹, 2.8 km/s, 52 ps, 3.5%; branch 2 at q = (2/15, 1/15, 1/5), ×16, 29 cm⁻¹, 2.4 km/s, 21 ps, 2.5%; branch 1 at q = (1/15, 0, 0), ×4, 11 cm⁻¹, 2.3 km/s, 56 ps, 2.5%. The modes nearest Γ also stand for the longer waves that the mesh misses, so their shares, and those of the lowest frequencies, depend on the mesh. The four-phonon rates are sampled at random, so the lifetime and share of a mode that is scattered mostly that way can be far off.", "It would be 124% higher without four-phonon scattering, the same with one isotope of each element, and 5% higher by relaxation times. The rise without four-phonon scattering is more than those collisions' share suggests, partly since it rests on modes with little other scattering, which are sampled coarsely. Tunnelling between modes gives 17% of it, or 0.18 W/(m K), which is left out of the shares of the heat above. Our own correction for the longest sound waves, which phono3py's mesh samples poorly, gives 11% of the conductivity. In grains of 100 nm, whose walls scatter every phonon, it is 0.80 W/(m K), or 73% as much. Of the heat in those grains, tunnelling aside, half is carried below 85 cm⁻¹ and nine tenths below 297, and the lowest three branches carry 40%. With the bulk crystal's tunnelling, the conductivity within such a grain is 1.02 W/(m K) along a, 1.02 along b and 0.37 along c. Tunnelling isn't calculated again for the mean values without four-phonon scattering, with one isotope of each element and in grains, but is held at 0.18 W/(m K).", "By the fitted force constants, the lowest optical mode at Γ is 62 cm⁻¹, moving the atoms mostly perpendicular to c, with 93% of its kinetic energy on Bi; and the lowest mode of the waves that double the cell, at q = (1/2, 0, 1/2), is 28 cm⁻¹, with 51% of its kinetic energy on Bi, 25% on O and 24% on Ca (22% on Ca2). Under 40 cm⁻¹ the fit can be off by tens of cm⁻¹, and can hide a weak instability.", "At 300 K its phonons are strongly damped. Heat then also shifts their frequencies, which is left out, and can change the value by a third or more.", "A separate calculation of its harmonic spectrum, by frozen waves, found no imaginary mode at its own wavevectors.", "The remaining notes are on the crystal's structure and ground state.", "The crystal's relaxation began in space group I4mm with 7 atoms in the primitive cell, and ended within 0.03 Å of the higher symmetry of space group I4/mmm."]}, "run_times": {"this_property": ["Drawing of randomly displaced supercells: 1 s on 4 vCPUs (Intel Xeon).", "r²SCAN+rVV10 single point, 60 runs: from 9 s (28 atoms, 12 k-points) to 32 s (35 atoms, 3×3×3 k-mesh) on 16 vCPUs (AMD EPYC), summing to 14 min.", "r²SCAN+rVV10 single point, 42 runs: from 17 s (21 atoms, 12 k-points) to 36 s (28 atoms, 2×2×2 k-mesh) on 4 vCPUs (AMD EPYC), summing to 18 min.", "r²SCAN DFPT permittivity and Born charges with their ground state (7 atoms, 147 k-points, 1,176-point k-mesh for the density and further k-points of its own for the field's response): 68 s on 16 vCPUs (AMD EPYC).", "phono3py and FourPhonon, phonon Boltzmann transport with three-phonon scattering and randomly sampled four-phonon processes, after a fit of force constants to given forces (7 atoms, 2,250 three-phonon q-points): 6.6 min on 16 vCPUs (AMD EPYC).", "Together these used 7.0 vCPU-hours."]}}